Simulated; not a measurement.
{"formula": "Ag2U3S8", "space_group": "C2/m", "property": "magnetic ground state among collinear orders", "method": {"name": "r²SCAN+rVV10", "program": "dft", "known_error": "On compounds of Ce, Yb and the actinides in our tests, it told rightly whether a magnet has a net moment or is an antiferromagnet in 29 of 41, and gave moments to 30 of 43 that have no magnetic order. Its competing phases and elements may have used any of our builds. Put on one zero, their energies agreed within 0.13 meV per atom in nine of ten, but about one magnetic run in fifty ended in another state."}, "notes": ["The moments are spins alone, and a site's is that within a sphere whose radius is about 0.4 of its atom's shortest bond.", "A label such as U1 counts that element's sites, in the structure's order.", "The values with spin–orbit coupling rest on a further run, with no atom moved and the spins started along c. All the others leave it out. A small change in an actinide's spin doesn't show that the coupling matters little.", "A partly filled 5f shell has several states in r²SCAN, and a calculation can end in one that is up to 0.1 eV per atom above the lowest, with another gap and another ranking of the magnetic orders.", "The moments on uranium are the spins alone, without the orbital moment, which opposes the spin and is usually as large or larger. The real moments on uranium, and their order, may be quite different, or they may vanish.", "r²SCAN puts the filled 5f levels of uranium too high and the empty ones too low, so the real gap may be much wider than r²SCAN's.", "The ground state's two gaps alone don't show whether spin–orbit coupling has inverted the bands."], "caution": "Some of these results are doubtful; see the notes after them.", "structure": {"cell": {"a": 11.765, "b": 7.893, "c": 6.903, "beta": 96.2}, "sites": [["Ag", "4i", 0.2885, 0, 0.9446], ["U", "2a", 0, 0, 0], ["U", "4h", 0, 0.2562, 0.5], ["S", "4i", 0.1174, 0, 0.3485], ["S", "4i", 0.3795, 0, 0.6209], ["S", "8j", 0.1205, 0.2367, 0.8508]], "relaxed_in": "r²SCAN+rVV10", "starting_structure": "a calculated one from the Alexandria database"}, "values": {"magnetic_order": "ferrimagnetic", "net_moment_μB_per_formula_unit": 2.0, "magnetisation_T": 0.073, "site_moments_μB": {"U1": -1.21, "U2": 1.56, "S2": -0.08}, "with_spin_orbit": {"sizes_of_spin_moments_μB": {"U": {"from": 1.1, "to": 1.42}}, "net_spin_moment_μB_per_formula_unit": 1.85}, "without_it_on_the_same_k_points": {"sizes_of_spin_moments_μB": {"U": {"from": 1.21, "to": 1.56}}, "net_spin_moment_μB_per_formula_unit": 2.0}}, "ground_state": {"method": "r²SCAN+rVV10", "program": "dft", "energy_above_hull_meV_per_atom": 75}, "notes_on_the_results": {"notes": ["By their coarse meshes of k-points, the list's energies can be several meV off.", "Spins are parallel out to 3.85 Å, and opposed in all of the U1–U2 pairs at 4.00 Å and in none of the U2–U2 pairs at 4.04 Å.", "This is the lowest state found from 14 collinear starts. The list's distances and energies, per U, are from rougher runs with fewer k-points, on the structure relaxed from parallel spins. With the full k-points, and relaxed only where that promised a gain, this state lies 3.3 meV per U below parallel spins. Relaxing this order promised next to no gain, so its structure is the one to which the parallel start relaxed. The list leaves out further states, from −1.6 up."]}}